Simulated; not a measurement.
{"formula": "RbK3Mg2Sn2", "space_group": "Pm", "property": "band gap", "method": {"name": "HSE06, without phonons or spin–orbit coupling, but for the values that name the coupling", "program": "dft", "known_error": "In our tests on 27 semiconductors to which it gave under 1 eV, HSE06 missed the measured gap by 0.2 eV on average."}, "notes": ["The change that spin–orbit coupling makes to the gap is from HSE06 made self-consistent with it.", "Coordinates of k are in the reciprocal axes of the conventional cell."], "structure": {"cell": {"a": 7.051, "b": 6.538, "c": 7.175, "beta": 103.3}, "sites": [["Rb", "1a", 0, 0, 0], ["K", "1a", 0.3442, 0, 0.6632], ["K", "1b", 0.0752, 0.5, 0.3878], ["K", "1b", 0.7306, 0.5, 0.7234], ["Mg", "2c", 0.5397, 0.2503, 0.1947], ["Sn", "1a", 0.7889, 0, 0.4551], ["Sn", "1b", 0.288, 0.5, 0.9358]], "relaxed_in": "r²SCAN", "starting_structure": "a calculated one from the Open Quantum Materials Database"}, "values": {"band_gap_eV": 0.44, "gap_type": "indirect", "valence_top_at": "zone-boundary point k = (0.5, 0, −0.5)", "conduction_bottom_at": "Γ", "least_direct_gap_eV": 0.77, "least_direct_gap_at": "Γ", "band_gap_with_spin_orbit_eV": 0.45, "least_direct_gap_with_spin_orbit_eV": 0.73}, "ground_state": {"method": "r²SCAN", "program": "dft", "energy_above_hull_meV_per_atom": 3, "band_gap_eV": 0.39, "band_gap_with_spin_orbit_eV": 0.39, "magnetic_order": "none"}, "run_times": {"this_property": ["HSE06 single point with band energies, 2 runs (8 atoms): 14 s (18 k-points, bands at 2 k-points) and 25 s (54 k-points, bands at 10 k-points) on 16 vCPUs.", "HSE06+SOC single point with band energies (8 atoms, 18 k-points, bands at 2 k-points): 52 s on 16 vCPUs (AMD EPYC).", "Together these used 24 vCPU-minutes."]}}